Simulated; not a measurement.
{"formula": "RbLiO", "space_group": "Pnma", "property": "Bader charges", "method": {"name": "r²SCAN, with Bader's analysis of the density", "program": "our DFT code", "known_error": "In our tests on over 100 crystals, our DFT code's and VASP's mean charges of an element differed by 0.01 e in the median, and by about 0.3 e at most, in perchlorates, where our DFT code's match a calculation with all the electrons."}, "notes": ["A Bader charge is not an oxidation state: in a salt it's usually smaller, and in an alloy it also counts how the atoms share the space.", "Our own script averages the atoms' charges, and gives any maximum of the density on a bond between two like atoms of a non-metal or metalloid to those atoms.", "The remaining notes are on the crystal's structure and ground state.", "The gap in r²SCAN is typically 20 to 30% too narrow, by our tests."], "structure": {"cell": {"a": 6.525, "b": 3.494, "c": 8.88}, "sites": [["Rb", "4c", 0.0027, 0.25, 0.1789], ["Li", "4c", 0.3977, 0.25, 0.0023], ["O", "4c", 0.187, 0.25, 0.5478]], "relaxed_in": "r²SCAN", "starting_structure": "a measured one from the Crystallography Open Database"}, "values": {"mean_charges_e": {"Rb": 0.77, "Li": 0.86, "O": -1.64}, "mean_basin_volumes_Å3": {"Rb": 25.6, "Li": 3.3, "O": 21.7}}, "ground_state": {"method": "r²SCAN", "program": "our DFT code", "energy_above_hull_meV_per_atom": 0, "magnetic_order": "none"}, "run_times": {"this_property": ["Our DFT code, r²SCAN single point with Bader charges (12 atoms, 192 k-points): 10 s on 4 vCPUs (AMD EPYC)."]}}